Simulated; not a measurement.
{"material": "amorphous Ge₄₅Te₅₀Se₅", "nominal_atomic_percent": {"Ge": 45.0, "Se": 5.0, "Te": 50.0}, "how_its_cells_were_made": "A learned potential (a NEP) cooled 6 melts of about 100 atoms (starting temperature 1200 K) at 0.7 to 2.1 K/ps, under 0.3 GPa, and another, PET-MAD, annealed them. VASP, in r²SCAN+rVV10 without spin, then relaxed each glass's atoms and volume at 0 K. The melts were cooled under a load, which was chosen to bring six trial glasses near their measured densities. So fast a quench leaves more disorder than a real glass has, and the composition may really crystallise or unmix.", "remarks": ["Some of these results are doubtful; see the notes after them."], "cells": 5, "density": {"method": "The volume that VASP's r²SCAN+rVV10 gave after the learned potential's quench.", "known_error": "It was about 4% under the measured density in 32 chalcogenide glasses and films.", "g_per_cm3": 5.5}, "thermal_conductivity": {"method": "Calculated by the harmonic theory of Allen and Feldman, in r²SCAN+rVV10 without spin, by our plane-wave PAW DFT code. That relaxed each cell's atoms again at its volume, to 0.003 eV/Å, and found its force constants by perturbation theory, at 300 eV and Γ. They were interpolated to 4×4×4 wavevectors. The long-ranged forces of the Born charges are left out in every cell, where the filled and empty levels at that k-point, which may be a defect's, lie within 0.5 eV, and the levels there are smeared by 0.05 eV. A mode's diffusivity sums its couplings to the others by the heat flux, and we gave that sum's delta function a Gaussian's standard deviation of 0.31 to 0.32 meV, which is four spacings of the lower half of the modes. The modes have Bose–Einstein statistics, and the structure is frozen at every temperature. Anharmonicity, the long free paths of sound waves, any electrons' heat and a film's interfaces are left out.", "known_error": "It usually reads low, and it failed its check on changes. For about 35 chalcogenide glasses and films at room temperature, it gave a median of about 0.75 of the measured value, and 0.6 to 1.15 for eight in ten. Most bulk selenides read about 0.7, as did Ge₂Sb₂Te₅, the best-measured film, while one laboratory's films and two Te-rich glasses mostly read high. It followed the changes among bulk Ge–Ga–Se glasses, but among like tellurides it did worse than assuming none. Other temperatures are unchecked, and many such glasses soften or crystallise below 600 K.", "numerical_tests": "In tests on about ten chalcogenide cells, another k-point moved the value at 300 K by up to 4%, and the recommended 500 eV by about 1% at most. Leaving out the Born charges' forces lowered it by 2 to 6%. VASP's force constants, with our own sum, gave 7% more in one cell. Twice the atoms moved GeSe₂'s by −1 ± 3%.", "at_300_k_w_per_m_k": 0.174, "its_standard_error_over_the_cells": 0.004, "by_cell_at_300_k_w_per_m_k": {"1": 0.168, "2": 0.17, "3": 0.19, "4": 0.17, "5": 0.173}, "thermal_diffusivity_at_300_k_mm2_per_s": 0.131, "by_temperature_w_per_m_k": {"100 K": 0.161, "150 K": 0.169, "200 K": 0.172, "250 K": 0.173, "300 K": 0.174, "400 K": 0.175, "500 K": 0.175, "600 K": 0.176}}, "minimum_thermal_conductivity": {"method": "Cahill and Pohl's formula, for comparison, with the speeds of sound from Voigt's averages of VASP's r²SCAN+rVV10 elastic constants. For those a learned potential proposed how the ions follow a strain.", "known_error": "It reads high. For about 35 chalcogenides, the value at 300 K was a median 1.3 times the measured one, and 1.1 to 2.1 for eight in ten. Such cells' Young's moduli average about 14% under the measured ones, so the speeds are probably a little low.", "longitudinal_and_transverse_speeds_km_per_s": [2.6, 1.43], "at_300_k_w_per_m_k": 0.31, "at_high_temperature_w_per_m_k": 0.31}, "thermodynamics": {"method": "Our harmonic sums over the same r²SCAN+rVV10 modes of our DFT code, at constant volume.", "known_error": "They weren't checked against measurements. They leave out anharmonicity, expansion, the glass transition and the configurational entropy.", "heat_capacity_j_per_g_k": {"100 K": 0.195, "150 K": 0.221, "200 K": 0.232, "250 K": 0.238, "300 K": 0.241, "400 K": 0.244, "500 K": 0.246, "600 K": 0.246}, "vibrational_entropy_at_300_k_j_per_k_and_mole_of_atoms": 45.6, "zero_point_energy_mev_per_atom": 20.8}, "vibrations": {"method": "Our sums over the same harmonic r²SCAN+rVV10 modes and Allen–Feldman diffusivities of our DFT code, with the cells pooled. A participation ratio is 1 where all atoms share a mode's energy equally.", "known_error": "They weren't checked against measurements. In four cells of various glasses, VASP's wavenumbers agreed within about 5 cm⁻¹ (root mean square). So small a cell describes the lowest band poorly, and overstates a localised mode's participation ratio.", "columns": ["per cent of the modes", "their mean diffusivity in mm²/s", "per cent of the conductivity at 300 K", "their mean participation ratio at Γ"], "by_wavenumber_per_cm": {"0 to 20": [1.9, 0.622, 9.2, 0.38], "20 to 40": [9.3, 0.32, 23.2, 0.47], "40 to 60": [14.5, 0.221, 25.0, 0.49], "60 to 80": [14.8, 0.164, 18.9, 0.48], "80 to 100": [10.9, 0.113, 9.5, 0.39], "100 to 120": [7.2, 0.064, 3.5, 0.27], "120 to 140": [7.5, 0.06, 3.4, 0.25], "140 to 160": [8.0, 0.047, 2.8, 0.22], "160 to 180": [7.7, 0.035, 2.0, 0.17], "180 to 200": [6.3, 0.025, 1.2, 0.13], "200 to 220": [5.9, 0.02, 0.9, 0.1], "220 to 240": [4.0, 0.012, 0.4, 0.06], "240 to 260": [1.3, 0.004, 0.0, 0.04], "260 to 280": [0.7, 0.001, 0.0, 0.03], "280 to 300": [0.1, 0.0, 0.0, 0.03]}}, "notes_on_the_results": {"remarks": ["2 of the 6 melts showed Bragg peaks at first, and ended amorphous only when cooled again, faster.", "1 of the 6 melts ended with crystallites or stacked layers, and is left out."]}, "run_times": ["r²SCAN+rVV10 relaxation, perturbation theory and Allen–Feldman sums in our DFT code, 5 runs (100 atoms): 629 to 1,061 s each on 16 vCPUs (AMD EPYC)."]}